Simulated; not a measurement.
{"formula": "MgCo3B2", "space_group": "P6_422", "property": "Bader charges", "method": {"name": "r²SCAN, with Bader's analysis of the density", "program": "our DFT code", "known_error": "In our tests on over 100 crystals, our DFT code's and VASP's mean charges of an element differed by 0.01 e in the median, and by about 0.3 e at most, in perchlorates, where our DFT code's match a calculation with all the electrons."}, "notes": ["Sites are numbered by element in the order of the structure's list, and are given only where an element's atoms differ by 0.05 e or more.", "A Bader charge is not an oxidation state: in a salt it's usually smaller, and in an alloy it also counts how the atoms share the space.", "Our own script averages the atoms' charges, and gives any maximum of the density on a bond between two like atoms of a non-metal or metalloid to those atoms.", "Electrons between the atoms, as in an electride, count as an atom's unless the density has a maximum there.", "The remaining notes are on the crystal's structure and ground state.", "r²SCAN puts the magnetic metals Cr, Fe and Co too low in energy beside many of their compounds, so one that has been made can seem unstable, most of all where that element is among its competing phases.", "r²SCAN can give a metal moments that are too large, or that the real one lacks, and can choose the wrong order."], "caution": "The crystal's structure or ground state is in some doubt; see the notes after the results.", "structure": {"cell": {"a": 4.868, "c": 8.624}, "sites": [["Mg", "3a", 0, 0, 0], ["Co", "3d", 0.5, 0, 0.5], ["Co", "6f", 0.5, 0, 0.2069], ["B", "6i", 0.3873, 0.7746, 0]], "relaxed_in": "r²SCAN", "starting_structure": "a guess, made by putting other elements into another crystal's structure, and relaxing or resizing it with learned potentials"}, "values": {"mean_charges_e": {"Mg": 1.62, "Co": -0.24, "B": -0.46}, "charges_of_unlike_sites_e": {"Co1": -0.08, "Co2": -0.32}, "mean_basin_volumes_Å3": {"Mg": 5.3, "Co": 12.4, "B": 8.3}}, "ground_state": {"method": "r²SCAN", "program": "our DFT code", "energy_above_hull_meV_per_atom": 8, "magnetic_order": "antiferromagnetic", "kind_of_order_is_decided_in_this_method": false}, "notes_on_the_results": {"notes": ["The remaining notes are on the crystal's structure and ground state.", "The magnetic order is undecided, since the lowest states are too close to rank with confidence."]}, "run_times": {"this_property": ["Our DFT code, r²SCAN single point with Bader charges (36 atoms, 300 k-points, spin-polarised): 2.0 min on 16 vCPUs (AMD EPYC)."]}}